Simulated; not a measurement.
{"formula": "RbZnF3", "space_group": "P6_3/mmc", "property": "band gap under pressure", "method": {"name": "r²SCAN, from cells of slightly less and more volume with the shape and atoms relaxed, at 0 K", "program": "dft", "known_error": "In our tests of r²SCAN on nine mostly stiff crystals without moments, the gap's dE/d ln V was on average 1.0 eV from the measured one and its dE/dP 7 meV per GPa, though a soft crystal's error per GPa can be many times that."}, "notes": ["The remaining notes are on the crystal's structure and ground state.", "The gap of a halide in r²SCAN is typically 25 to 35% too narrow, by our tests."], "structure": {"cell": {"a": 5.889, "c": 14.405}, "sites": [["Rb", "2b", 0, 0, 0.25], ["Rb", "4f", "1/3", "2/3", 0.0957], ["Zn", "2a", 0, 0, 0], ["Zn", "4f", "1/3", "2/3", 0.6536], ["F", "6h", 0.5167, 0.0334, 0.25], ["F", "12k", 0.1656, 0.3312, 0.5799]], "relaxed_in": "r²SCAN", "starting_structure": "a measured one from the Crystallography Open Database"}, "values": {"gap_slope_with_pressure_meV_per_GPa": 48.9, "gap_slope_with_log_volume_eV": -3.3, "least_direct_gap_slope_with_log_volume_eV": -3.3, "hydrostatic_bulk_modulus_GPa": 67.5}, "ground_state": {"method": "r²SCAN", "program": "dft", "energy_above_hull_meV_per_atom": 0, "band_gap_eV": 5.04, "magnetic_order": "none"}, "notes_on_the_results": {"notes": ["With 2% less and more volume (steps of 0.02 in ln V), and the shape and atoms relaxed, the pressure changes by +1.41 and −1.29 GPa, which is a bulk modulus of 67.5 GPa. Each 1% of volume changes a by 0.36% and c by 0.28%.", "The r²SCAN gap changes by +66 meV when squeezed and by −66 meV when stretched, so dE/d ln V is −3.30 eV and dE/dP is 48.9 meV per GPa.", "The gap stays direct, so the least direct gap has nearly the same slope."]}, "run_times": {"this_property": ["r²SCAN relaxation in a fixed cell, 5 runs (30 atoms, 147 k-points): from 12 s (1 step) to 19 s (4 steps) on 16 vCPUs (AMD EPYC), summing to 77 s.", "r²SCAN single point with band energies, 3 runs (30 atoms, 32 k-points): from 8 s (bands at 20 k-points) to 11 s (bands at 21 k-points) on 16 vCPUs (AMD EPYC), summing to 28 s.", "Together these used 28 vCPU-minutes."]}}